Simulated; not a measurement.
{"formula": "LaAg2In", "space_group": "P6_3/mmc", "property": "plasma frequency and Fermi velocity", "method": {"name": "r²SCAN", "program": "The DFT code and BoltzTraP2 26.3.1", "known_error": "In our tests on 28 metals, its plasma frequencies missed the measured ones by 13% in the median and were mostly too high, most of all in the magnets Fe and FeSn, at 1.7 and 2.6 times the measured."}, "notes": ["BoltzTraP2 interpolated the bands from 600 irreducible k-points. The sums over the Fermi surface are at 300 K, without spin–orbit coupling. The plasma frequency is Drude's, unscreened. All electrons are taken to have one mean free path λ, which isn't calculated. Correlations that make electrons heavier are left out."], "caution": "The crystal's structure or ground state is in some doubt; see the notes after the results.", "structure": {"cell": {"a": 4.912, "c": 9.219}, "sites": [["La", "2c", "1/3", "2/3", 0.25], ["Ag", "4f", "1/3", "2/3", 0.5896], ["In", "2a", 0, 0, 0]], "relaxed_in": "r²SCAN", "starting_structure": "a calculated one from the Open Quantum Materials Database"}, "values": {"plasma_frequency_eV": 4.07, "rms_fermi_velocity_1e5_m_per_s": 4.52, "resistivity_times_mean_free_path_1e-16_ohm_m2": 15.1, "lowest_plasma_frequency_eV": 3.44, "highest_plasma_frequency_eV": 4.35, "resistivity_times_mean_free_path_along_best_axis_1e-16_ohm_m2": 13.9, "resistivity_times_mean_free_path_along_worst_axis_1e-16_ohm_m2": 18.2}, "ground_state": {"method": "r²SCAN", "program": "dft", "energy_above_hull_meV_per_atom": 35, "magnetic_order": "none"}, "notes_on_the_results": {"notes": ["The plasma frequency is 4.35 eV in the ab plane and 3.44 along c, with a root mean square of 4.07. On their own k-mesh, these sums have 0.75 states per eV and atom at the Fermi level.", "The resistivity times λ is 13.9 × 10⁻¹⁶ Ω m² in the ab plane and 18.2 along c, with a harmonic mean of 15.1.", "The remaining notes are on the crystal's structure and ground state.", "Another structure of this formula, a measured one (COD 1509645) in space group Fm-3m, lies 20 meV per atom below the crystal."]}, "run_times": {"this_property": ["r²SCAN single point with band energies, 2 runs (8 atoms, 320 k-points): 22 s (bands at 42 k-points) and 31 s (bands at 96 k-points) on 4 vCPUs (Intel Xeon).", "r²SCAN single point with band energies, 5 runs (8 atoms, 320 k-points): from 9 s (bands at 240 k-points) to 26 s (bands at 320 k-points) on 16 vCPUs, summing to 83 s.", "BoltzTraP2, band interpolation and Boltzmann transport, 4 runs (8 atoms, 6 bands): from 4 s (42 irreducible k-points) to 10 s (600 irreducible k-points) on 4 vCPUs (AMD EPYC), summing to 26 s.", "Together these used 27 vCPU-minutes."]}}